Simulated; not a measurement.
{"title": "A matched pair for the selective deposition of Si: Si₂H₆, with no inhibitor, on bare Si and on dried SiO₂", "precursor": "Si₂H₆ [disilane]", "series": ["Selective deposition: each precursor, with no inhibitor, on two surfaces. The first is bare Si(100), with buckled dimers (p(2×2)), and the second is dried amorphous SiO₂, with strained, exposed Si and 1.4 free OH per nm²", "Selective deposition: Si₂H₆ [disilane], with no inhibitor, on two surfaces. The first is bare Si(100), with buckled dimers (p(2×2)), and the second is each member in turn"], "method": "Plane-wave PAW DFT, on periodic slabs. Learned potentials quenched any glass and proposed the poses and paths, and r²SCAN+rVV10 refined the lowest, so it gives the structures, bond lengths and charges. The other functionals' energies are single points on those structures, with hybrids only where the slab has a gap. A lower pose or path may exist, and only a few sorts of first reaction were searched.", "known_errors": "Such calculations failed our test of whether they predict a measured selectivity. A kinetic rule, which we fixed beforehand, turned their energies into a call of growth on one surface, on the other, or with no selectivity. It was right for 22 of 50 published cases (44%), where always saying “no selectivity” is right for 25. Of the 25 selective cases it got 6 and had 3 backwards, and it called 9 of the other 25 selective. Where all the functionals agreed it was right for 19 of 38. On 24 further cases it got 11, as does that same guess. This tests the slabs, the energies and that rule together, and says nothing of any one energy's accuracy. The simpler comparisons of rates that are given here weren't tested themselves, and neither they nor the methods' agreement should be read as a forecast of whether or where a film grows. Each surface is one small, ideal patch, which is taken to stay as it is. A rate is that of the most reactive site that was found, however scarce, so a face with few such sites can seem as reactive as one with many. Steps, grain boundaries, dirt, later reactions, the precursor's decomposition in the gas and the growth of nuclei are left out, so a ratio of first steps' rates isn't a film's selectivity. This method's transition states missed our check against measurements: r²SCAN+rVV10 put 18 of 19, mostly of small molecules on silicon and metals, lower against the gas than experiments do, and was off by 0.38 eV on average (76% of their mean size, or 3.7 decades in a rate at 250 °C), and rev-vdW-DF2 by 0.30 eV (59%). A second check judged r²SCAN+rVV10's mean errors by pass marks that we fixed beforehand. Its measurements are mostly of small molecules, and its desorptions mostly of weakly bound ones, near 200 K. The 55 free-energy barriers to desorption from metals were 22% off, mostly too high, which passes, but is no better than guessing one value for all (rev-vdW-DF2 was 30% off, mostly too low, and misses). Without Au and Ag r²SCAN+rVV10's error is 32%, which would miss. The 31 on bare oxides and graphite were 18% off, which passes (rev-vdW-DF2 was 29% off, and misses). The 20 prefactors of desorption were 1.5 decades off, mostly too high, which only just passes, but is no better than guessing one value for all. The 16 free-energy barriers to a first reaction on metals were 26% off, mostly too low, which misses (rev-vdW-DF2 was 26% off, mostly too low, and misses). The 14 free-energy barriers to a layer's decomposition on metals were 51% off, mostly too high, which misses, and is no better than guessing one value for all (rev-vdW-DF2 was 50% off, and misses). The worst was four times too high, in a perfect layer that left its fragments no free site, and 3 more layers gave no value. The 10 chances that a precursor reacts at a collision were 4.2 decades off, too high in 8, which misses, and is no better than guessing one value for all (rev-vdW-DF2 was 4.0 decades off, too high in 8, and misses). About half of those references are our estimates from the dose that saturates a face, whereas the calculation is for its best site. The 12 chances that H₂ or CH₄ reacts at a collision with a metal were 1.6 decades off, too high in 12, which passes (rev-vdW-DF2 was 1.0 decades off, too high in 10, and passes). The 43 full layers' densities were 27% off, which misses. On metals the outcome was right for 42 of 43 molecules that react on heating, and 18 of 27 that leave whole, which misses. Another 5 of its slowest cases hadn't ended. No rate was checked for a precursor of Mo, Ru or Hf, on a native oxide, or for any precursor on a layer. The dried SiO₂ slab isn't in its lowest form. The values here count from the slab as it was prepared, unless they say otherwise. ", "definitions": "Energies are electronic ones, in eV, with no zero-point term. A binding energy, a top and a reaction energy count from the surface and the molecule apart, and are negative where they lie lower. A reaction's top is its highest saddle, or what stands in for one, and its products may lie higher still. Its barrier is that top above the whole molecule's bound state, as it's given. No barrier was searched between that state and the gas or a path's start, so the desorption barrier is taken as the binding's size. A reaction's values are those of the site where its path was followed, and its product may lie lower at another. A table of the fastest reaction's rates takes each method's own fastest at each temperature. A star marks what is bound to the surface, and ·H a molecule or ligand that has taken up a hydrogen.", "rates": {"about": "Rates are by transition-state theory, from each named method's energies on r²SCAN+rVV10's structures, with a value for each temperature. The spread is the range of the methods' logarithms. rev-vdW-DF2 and optB88-vdW are close kin, so their agreement shows little. Gases are ideal, with their translation, rigid rotation, symmetry number and spin. Calculated vibrations are r²SCAN+rVV10's harmonic ones, of the whole molecule and of the surface's light atoms that it engages. A small imaginary one counts as real, and any under 50 cm⁻¹ is raised to that. Every site is taken to cover 0.2 nm², to match the calculated one, to ignore its neighbours and to trap each molecule that strikes it while it's empty. Desorption follows from that by detailed balance. “At once” marks a constant over kT/h, about 10¹³ s⁻¹, where this theory fails and no spread is given. A reaction's rate is how fast an unreacted site is converted for good, if that were its only reaction. A product can fall back until its by-product leaves, or until a further step uses it up, which is assumed to take a second. Only the time that a site spends unreacted is counted, so a rate can exceed that step's. The rate includes the wait for a molecule, so it can't exceed the collisions, and methods that all reach that limit may still differ on the barrier. Tunnelling, other conformers and a weakly bound molecule's free gliding are left out, so the spread isn't the whole error. These are single steps on an ideal face, and not rates of growth.", "celsius": [400, 500, 600], "pressures_Pa": {"precursor": 10}}, "surfaces": {"bare Si": {"is": "bare Si(100), with buckled dimers (p(2×2))", "note": "The p(2×2) buckling stands in for the real face's closely related c(4×2).", "slab's_band_edges_from_the_vacuum_eV": {"r²SCAN+rVV10": {"highest_filled": -5.35, "lowest_empty": -4.9}, "HSE06-D3(BJ)": {"highest_filled": -5.51, "lowest_empty": -4.7}}}, "dried SiO₂": {"is": "dried amorphous SiO₂, with strained, exposed Si and 1.4 free OH per nm²", "note": "This is one patch of 1.5 nm² of one glass, whose sites differ from each other and from other patches'. It has strained small rings, and hollows about 5 Å deep. Its two silanols are a vicinal pair, with no hydrogen bond. One top Si is strongly flattened, and may be unusually reactive.", "slab's_band_edges_from_the_vacuum_eV": {"r²SCAN+rVV10": {"highest_filled": -8.0, "lowest_empty": -2.2}, "HSE06-D3(BJ)": {"highest_filled": -8.93, "lowest_empty": -2.02}}}}, "precursor_on_the_clean_surfaces": {"bare Si": {"cell": "1.18 nm², 72 atoms before the gas, 2×2 k-points and 510 eV", "doubts": ["Scissions were searched for within a row of dimers. One across the trough between two rows is given only if a pose fell that way, and its top might be lower, as one molecule's was by 0.25 eV."], "whole_molecule": {"held_by": "one of its H, which bridges to the face's Si", "shortest_distances_Å": {"its H to the face's Si": 1.79}, "its_most_stretched_bond": "Si–H, by 5%", "binding_energy_eV": {"r²SCAN+rVV10": -0.63, "rev-vdW-DF2": -0.6, "optB88-vdW": -0.68, "HSE06-D3(BJ)": -0.84, "spread": "0.24 eV (38%)"}, "vibrations": "calculated", "desorption": {"log10_prefactor_per_second_at_500_C": 15.3, "log10_rate_constant_per_second": {"r²SCAN+rVV10": [11.7, 12.2, 12.5], "rev-vdW-DF2": [11.9, 12.4, 12.7], "optB88-vdW": [11.4, 11.9, 12.3], "HSE06-D3(BJ)": [10.2, 10.8, 11.3], "spread": [1.6, 1.4]}}}, "fastest_reaction_by_r²SCAN+rVV10_at_500_C": {"equation": "Si₂H₆ → SiH₂(SiH₃)* + H*", "doubts": ["Some of these results are doubtful; see the notes after them."], "sort": "scission of its Si–H bond", "lengths_at_its_top_Å": {"Si–H, parting": 1.62, "Si–Si, forming": 2.97, "H–Si, forming": 1.85}, "barrier_eV": {"r²SCAN+rVV10": 0.12, "rev-vdW-DF2": 0.18, "optB88-vdW": 0.24, "HSE06-D3(BJ)": 0.22, "spread": "0.12 eV (100%)"}, "top_eV": {"r²SCAN+rVV10": -0.51, "rev-vdW-DF2": -0.42, "optB88-vdW": -0.44, "HSE06-D3(BJ)": -0.62, "spread": "0.20 eV (39%)"}, "reaction_energy_eV": {"rev-vdW-DF2": -2.01, "optB88-vdW": -2.08, "HSE06-D3(BJ)": -2.32}, "vibrations": "calculated", "log10_prefactor_per_second_at_500_C": 11.4, "notes_on_the_results": {"doubts": ["By r²SCAN+rVV10 at 500 °C its product mostly falls back, so its rate rests on the assumed further step, and would be higher if that is quicker."]}}, "other_reactions": [{"equation": "Si₂H₆ → SiH₃* + SiH₃*", "doubts": ["Its top is the highest structure on the lowest way through all that DFT's search calculated, and may be no true saddle."], "r²SCAN+rVV10": {"top_eV": 0.05, "reaction_energy_eV": -2.58}}]}, "dried SiO₂": {"cell": "1.45 nm², 95 atoms before the gas, 1×1 k-points and 540 eV", "doubts": ["Some of these results are doubtful; see the notes after them."], "whole_molecule": {"held_by": "no bond or hydrogen bond, going by distances", "shortest_distances_Å": {"its Si to the face's O": 3.25}, "binding_energy_eV": {"r²SCAN+rVV10": -0.5, "rev-vdW-DF2": -0.48, "optB88-vdW": -0.68, "HSE06-D3(BJ)": -0.66, "ωB97M-V": -0.58, "spread": "0.20 eV (40%)"}, "vibrations": "calculated", "desorption": {"log10_prefactor_per_second_at_500_C": 15.2, "log10_rate_constant_per_second": {"r²SCAN+rVV10": [12.7, 13.0, 13.3], "rev-vdW-DF2": [12.9, 13.2, "at once"], "optB88-vdW": [11.4, 11.9, 12.3], "HSE06-D3(BJ)": [11.5, 12.0, 12.4], "ωB97M-V": [12.1, 12.5, 12.8], "spread": [1.5, 1.3, null]}}}, "fastest_reaction_by_r²SCAN+rVV10_at_500_C": {"equation": "Si₂H₆ → SiH₂(SiH₃)* + H*, opening one of the face's Si–O bonds", "doubts": ["Some of these results are doubtful; see the notes after them."], "sort": "scission of its Si–H bond", "lengths_at_its_top_Å": {"Si–H, parting": 1.66, "O–Si, parting": 1.89, "Si–O, forming": 2.06, "H–Si, forming": 1.58}, "barrier_eV": {"r²SCAN+rVV10": 0.35, "rev-vdW-DF2": 0.4, "optB88-vdW": 0.45, "HSE06-D3(BJ)": 0.4, "ωB97M-V": 0.42, "spread": "0.10 eV (29%)"}, "top_eV": {"r²SCAN+rVV10": -0.16, "rev-vdW-DF2": -0.07, "optB88-vdW": -0.23, "HSE06-D3(BJ)": -0.26, "ωB97M-V": -0.16, "spread": "0.19 eV (119%)"}, "reaction_energy_eV": {"r²SCAN+rVV10": -1.69, "rev-vdW-DF2": -1.54, "optB88-vdW": -1.74, "HSE06-D3(BJ)": -1.85, "ωB97M-V": -1.75, "spread": "0.31 eV (18%)"}, "vibrations": "calculated", "log10_prefactor_per_second_at_500_C": 10.7, "notes_on_the_results": {"doubts": ["By r²SCAN+rVV10 at 500 °C its product mostly falls back, so its rate rests on the assumed further step, and would be higher if that is quicker."]}}, "notes_on_the_results": {"doubts": ["The search for poses also met a reacted state (Si₂H₆ → SiH₃* + SiH₃*) at about -1.9 eV in r²SCAN+rVV10, below the bound molecule and every product on the surface that is given. No path to it is given, so the molecule may be held more firmly than these values and rates suggest."]}}}, "comparison": {"about": "These are calculated steps on ideal slabs, and no forecast of whether or where a film grows, even where the methods agree. A rule that we built on such steps called 22 of 50 published cases of selective deposition rightly (44%), where always saying “no selectivity” gets 25. What follows comes from the same states as the rates above. The precursor's uptake is how often an empty site gains it for at least a second. Where the bound molecule stays that long, every collision is assumed to count, less any that a calculated saddle before that state turns back. Otherwise it's the collisions times the chance of its likeliest reaction that leaves its central atom there. It has a range where a product can fall back or carry that atom off, or where the whole molecule, if it ignored its neighbours, would fill most sites but leaves within a second, as the further step that uses that state up takes a second or no time. Where r²SCAN+rVV10 has a by-product leave within that second, its calculated exit is the further step, and gives no range.", "log10_of_the_precursor's_uptake_on_bare Si_over_that_on_dried SiO₂": {"r²SCAN+rVV10": [4.4, "2.1 to 5.6", "1.3 to 6.4"], "rev-vdW-DF2": ["3.0 to 4.3", "1.4 to 6.0", "1.4 to 6.7"], "optB88-vdW": ["0.6 to 4.8", "0.6 to 5.7"], "HSE06-D3(BJ)": [4.0, "2.0 to 5.2", "1.2 to 6.1"]}, "at_500_C": "By r²SCAN+rVV10, on bare Si the precursor is taken up by reacting (Si₂H₆ → SiH₂(SiH₃)* + H*), at about 10^2 s⁻¹, or at about 10^3 s⁻¹ if that product, which can fall back, is used up at once. On bare Si that reaction may have an easier way than the one that is given, so the rate may be too low. On dried SiO₂ the precursor is taken up by reacting (Si₂H₆ → SiH₂(SiH₃)* + H*, opening one of the face's Si–O bonds), at about 10^-3 s⁻¹, or at about 10^0 s⁻¹ if that product, which can fall back, is used up at once. On dried SiO₂ a reaction whose path wasn't found could be faster. Its calculated uptake is at least tenfold faster on bare Si by r²SCAN+rVV10, rev-vdW-DF2 and HSE06-D3(BJ), but left undecided between the two by optB88-vdW."}, "run_times": {"about": "Measured hours of all the calculations that this pair draws on, most of which other records share. A card is a GPU.", "programs": ["dft", "dft", "PET-MAD-S 1.6.0", "simple-dftd3 1.7"], "r²SCAN+rVV10": {"core_hours": 145.09}, "rev-vdW-DF2": {"core_hours": 5.0}, "optB88-vdW": {"core_hours": 4.39}, "HSE06-D3(BJ)": {"core_hours": 19.67}, "ωB97M-V": {"core_hours": 14.9}, "searches, and other runs": {"core_hours": 129.21, "card_hours": 0.17}}}